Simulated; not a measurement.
{"formula": "RbBa(NH2)3", "space_group": "C2/c", "property": "band gap under pressure", "method": {"name": "r²SCAN, from cells of slightly less and more volume with the shape and atoms relaxed, at 0 K", "program": "dft", "known_error": "In our tests of r²SCAN on nine mostly stiff crystals without moments, the gap's dE/d ln V was on average 1.0 eV from the measured one and its dE/dP 7 meV per GPa, though a soft crystal's error per GPa can be many times that."}, "notes": ["The remaining notes are on the crystal's structure and ground state.", "The gap in r²SCAN is typically 20 to 30% too narrow, by our tests."], "structure": {"cell": {"a": 6.7, "b": 12.8, "c": 7.596, "beta": 112.42}, "sites": [["Rb", "4e", 0, 0.2864, 0.25], ["Ba", "4a", 0, 0, 0], ["N", "4e", 0, 0.8393, 0.25], ["N", "8f", 0.2157, 0.4064, 0.6408], ["H", "8f", 0.0828, 0.2113, 0.8574], ["H", "8f", 0.1088, 0.4673, 0.6136], ["H", "8f", 0.1327, 0.349, 0.6776]], "relaxed_in": "r²SCAN", "starting_structure": "a guess, made by putting other elements into another crystal's structure, and relaxing or resizing it with learned potentials"}, "values": {"gap_slope_with_pressure_meV_per_GPa": 131, "gap_slope_with_log_volume_eV": -2.11, "least_direct_gap_slope_with_log_volume_eV": -2.3, "hydrostatic_bulk_modulus_GPa": 16.2}, "ground_state": {"method": "r²SCAN", "program": "dft", "energy_above_hull_meV_per_atom": 2, "band_gap_eV": 2.62, "magnetic_order": "none"}, "notes_on_the_results": {"notes": ["With 2% less and more volume (steps of 0.02 in ln V), and the shape and atoms relaxed, the pressure changes by +0.35 and −0.30 GPa, which is a bulk modulus of 16.2 GPa. Each 1% of volume changes a by 0.68%, b by 0.16% and c by 0.16%, and the angles too.", "The r²SCAN gap changes by +43 meV when squeezed and by −41 meV when stretched, so dE/d ln V is −2.11 eV and dE/dP is 130.6 meV per GPa.", "The least direct gap changes by +47 meV when squeezed and by −45 meV when stretched, so its dE/d ln V is −2.30 eV and its dE/dP is 142.1 meV per GPa."]}, "run_times": {"this_property": ["r²SCAN relaxation in a fixed cell, 9 runs (22 atoms, 180 k-points): from 7 s (1 step) to 31 s (6 steps) on 16 vCPUs, summing to 3.3 min.", "r²SCAN single point with band energies, 3 runs (22 atoms, 36 k-points, bands at 44 k-points): 8 to 10 s each on 16 vCPUs (Intel Xeon), summing to 28 s.", "Together these used 60 vCPU-minutes."]}}